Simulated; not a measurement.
{"formula": "TbMn2O5", "space_group": "Pbam", "property": "a calculation that gave no result", "of": {"calculation": "the dielectric response"}, "method": {"name": "the dielectric response, for the crystal as relaxed in r²SCAN+U (U = 1.7 eV on Mn)", "program": "our DFT code"}, "notes": ["Perturbation theory here doesn't take r²SCAN+U with spin. So this calculation moves atoms for the vibrations and the Born charges, and takes the electronic permittivity from HSE06, or failing that from PBEsol. It also repeats the whole in PBEsol, for comparison.", "The remaining notes are on the crystal's structure and ground state.", "Tb is calculated as trivalent, with its 4f electrons held in the core, so their moment and levels are left out. Its PAW file is pslibrary's, regenerated with an added f projector that was set by agreement with VASP.", "Tb's filled 4f level can really lie above the anions' bands, and narrow the gap greatly.", "In our tests on oxides, the gap in r²SCAN with a U missed measured ones by 0.5 eV on average, and was about as often too wide as too narrow.", "r²SCAN+U can choose the wrong magnetic order, or give one to a crystal that really has none."], "structure": {"cell": {"a": 7.279, "b": 8.51, "c": 5.69}, "sites": [["Tb", "4g", 0.1375, 0.3285, 0], ["Mn", "4e", 0, 0, 0.255], ["Mn", "4h", 0.0872, 0.6506, 0.5], ["O", "4f", 0, 0.5, 0.2721], ["O", "4g", 0.1622, 0.0553, 0], ["O", "4h", 0.1515, 0.0668, 0.5], ["O", "8i", 0.1043, 0.7939, 0.2433]], "relaxed_in": "r²SCAN+U (U = 1.7 eV on Mn)", "starting_structure": "a calculated one from the Materials Project"}, "ground_state": {"method": "r²SCAN+U", "program": "our DFT code", "energy_above_hull_meV_per_atom": 0, "magnetic_order_without_4f_moments": "antiferromagnetic"}, "notes_on_the_results": {"notes": ["It was stopped before it finished."]}, "run_times": {"this_calculation": ["Our DFT code, r²SCAN+U finite-difference Γ-point phonons with their ground state, unfinished (64 atoms, 24 k-points, spin-polarised): 5.0 h on 16 vCPUs (Intel Xeon)."]}}